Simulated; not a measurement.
{"film": "amorphous InGaZnO₄", "defect": "an oxygen vacancy", "method": "Plane-wave PAW DFT in VASP 6.6.1, with the potentials In_d, Ga_d_GW, Zn, O and H, at 450 eV, in a periodic amorphous cell of about 72 metal atoms, made self-consistent at the one k-point (¼, ¼, ¼). Each run begins with a rough one in PBEsol, which in a charged cell gives a BRMIX warning, as it starts from neutral atoms. Every run is a single point at a structure that r²SCAN relaxed in our DFT code, in a cell that a learned potential had quenched. A defect's structure is a minimum from a search about one site. It needn't be the lowest there, nor its charge the stable one. The cell has one defect for about 100 O, and a uniform background cancels any charge. Its O are matched to the perfect film's by the least movement, which also names any vacant site, and a distance from the defect is from the nearest of that site and its H. r²SCAN and LAK are meta-GGAs, and HSE06 is a screened hybrid. A quadrupole coupling, as NMR sees it, is C_Q = eQV_zz/h, where V_zz is the largest principal value in size of the electric field gradient at the nucleus, with the atoms at rest and no spin. η is that tensor's asymmetry, from 0 to 1, and near 1 the sign of C_Q means little. Q is 2.85783 for ²H, −25.58 for ¹⁷O, 772 for ¹¹⁵In, 107 for ⁷¹Ga and 122 for ⁶⁷Zn, in mb (Pyykkö, Mol. Phys. 116, 1328, 2018), the last good to 8%. The cores are frozen, so their polarisation is left out. The atoms described are any H, any hydroxyl's O, the nearest metal to any H on metal and, where electrons are trapped, the nearby metal or pair of metals whose spheres gain most s electrons in r²SCAN. Beside an H, those must also match the metals that hold the electrons in our DFT code. If that leaves no O or no metal, the most changed one is added, which is that within 4 Å whose 1s level the defect moves most, up or down. In, Ga and Zn count as bonded to O within 2.65, 2.35 and 2.5 Å, and to H within 2.45, 2.2 and 2.25, and H to O within 1.3.", "film's_making": "The film is modelled by 8 cubic, periodic and stoichiometric cells of 168 atoms, with no surface and no hydrogen of their own. A learned potential cooled each from a melt, at 10 K/ps from 1,900 to 700 K, at no pressure. r²SCAN relaxed the cells to zero pressure, though a cube keeps a shear stress of about 1 GPa, and aged them: it put a vacancy (neutral, and +2) or a proton at each O, or a hydride beside each metal atom, relaxed, undid that and relaxed again, and kept any form that was over 0.04 eV lower with no O–O or metal–metal bond. A wider search can still find lower ones. A sputtered or ALD film isn't made so, and its structure may differ.", "known_errors": "Against PySCF's r²SCAN with all electrons in 11 small molecules, the gradients at In, Ga and Zn were on average 10 to 12% too small with the usual potentials, and 2 to 4% with semicore ones, which free the next s and p shells. With either they were about 4% too small at O, and 3% too large at H. In four cells of amorphous InGaZnO₄, semicore potentials raised In's by 10%, Ga's by 9% and Zn's by 4%. No value here is corrected for that. In five defects' cells with the usual potentials, a cutoff of 600 eV or four k-points moved an element's in r²SCAN by under 1% on average. No larger cell was tried, and no second code has repeated a film.", "lab_check": "Against seven measured couplings of Zn, Ga and O in crystalline oxides and hydroxides, r²SCAN's median miss was 20%, which misses our bar of 15%, LAK's 20% and HSE06's 18%. r²SCAN's were 20 to 26% too small at three Ga, 43% at the one Zn, and up to 17% too large at three O. With semicore potentials, which we tried afterwards, its median miss was 18%. We found none at In or H, or in a film.", "series": "Quadrupole couplings: oxygen vacancies in amorphous InGaZnO₄", "cell": {"name": "cell 2, site 83", "atoms_with_no_defect": "In24 Ga24 Zn24 O96", "side_Å": 12.93, "film's_density_g/cm³": 5.84}, "charge": "0", "metals_about_the_vacant_site_in_the_perfect_film": "InGaZn2", "atoms_within_4_Å_of_the_defect_or_described_below,_by_their_numbers_in_this_cell,_xyz_in_Å": "the vacant site: 0.00 0.00 0.00; In 2: 0.79 -1.43 0.49; Ga 42: -0.27 0.90 1.47; Zn 63: -1.47 1.39 -1.25; O 97: -1.08 2.35 0.56; O 110: -0.15 0.96 -2.64; O 103: 2.65 -0.85 -0.46; Zn 50: 1.73 0.78 -2.11; O 129: 1.72 2.23 -0.86; O 157: -2.60 -0.15 -1.37; O 164: -0.05 -2.90 -0.99; O 104: 1.34 1.50 2.33; O 73: -0.45 -2.54 1.94; O 124: 2.25 -1.27 2.22; O 96: -1.19 1.09 3.10; In 19: -2.05 -2.24 -1.87; In 12: 2.77 2.38 0.91; O 154: -2.96 -2.47 0.03; O 78: 2.26 -0.92 -3.05; In 23: 1.05 -2.60 -2.75; In 3: 0.01 3.91 -0.57; Ga 41: 2.00 0.14 3.44; O 109: -0.74 -1.76 -3.49", "nuclei": [{"nucleus": "¹⁷O of atom 110", "is": "the most changed O within 4 Å", "neighbours_(and_how_many_O_each_metal_has)": "Ga at 1.81 Å (4 O), Zn at 1.96 Å (4 O), Zn at 1.96 Å (4 O)", "from_the_defect_Å": 2.81, "in_the_perfect_film": "Ga at 1.83 Å (4 O), Ga at 1.92 Å (4 O), Zn at 2.12 Å (5 O)", "moved_from_there_Å": 0.54, "in_the_perfect_film_in_r²SCAN": {"C_Q_MHz": 4.42, "η": 0.32}, "C_Q_MHz": {"r²SCAN": 4.91, "LAK": 4.54, "HSE06": 5.13}, "η": {"r²SCAN": 0.77, "LAK": 0.83, "HSE06": 0.76}}, {"nucleus": "¹¹⁵In of atom 2", "is": "a metal with a share of the trapped electrons", "neighbours": "O at 2.17, 2.21, 2.25 and 2.27 Å; nearest metal Ga at 2.74 Å", "from_the_defect_Å": 1.7, "in_the_perfect_film": "O at 2.16, 2.16, 2.17, 2.21, 2.22 and 2.23 Å; nearest metal Zn at 3.10 Å", "moved_from_there_Å": 0.48, "s_electrons_gained_in_r²SCAN": 0.1, "in_the_perfect_film_in_r²SCAN": {"C_Q_MHz": 73, "η": 0.93}, "C_Q_MHz": {"r²SCAN": 146, "LAK": 150, "HSE06": 157}, "η": {"r²SCAN": 0.59, "LAK": 0.59, "HSE06": 0.6}}, {"nucleus": "⁷¹Ga of atom 42", "is": "a metal with a share of the trapped electrons", "neighbours": "O at 1.88, 1.89 and 1.92 Å; nearest metal In at 2.74 Å", "from_the_defect_Å": 1.74, "in_the_perfect_film": "O at 1.85, 1.85, 1.85 and 1.86 Å; nearest metal Zn at 2.82 Å", "moved_from_there_Å": 0.17, "s_electrons_gained_in_r²SCAN": 0.1, "in_the_perfect_film_in_r²SCAN": {"C_Q_MHz": 20.7, "η": 0.53}, "C_Q_MHz": {"r²SCAN": -20.2, "LAK": -21.9, "HSE06": -20.9}, "η": {"r²SCAN": 0.89, "LAK": 0.82, "HSE06": 0.87}}], "other_atoms_within_4_Å": {"columns": "the atom (and its neighbours), its distance from the defect in Å, C_Q in MHz in the perfect film in r²SCAN, the same here in r²SCAN, LAK and HSE06, and η here in r²SCAN", "rows": ["Zn 63 (4 O, was 5 O) 2.38 -17.8 25.0 25.4 25.3 0.54", "O 97 (InGaZn2) 2.65 -2.71 -2.93 -2.76 3.05 0.99", "O 103 (In2Ga, was In2GaZn) 2.83 -3.06 3.66 3.43 3.84 0.96", "Zn 50 (4 O) 2.84 -31.4 27.1 27.6 27.6 0.79", "O 129 (In3Zn) 2.94 1.29 1.31 1.25 -1.32 0.89", "O 157 (In2Zn) 2.94 3.83 3.93 3.71 4.11 0.29", "O 164 (In4) 3.07 -2.32 -2.29 -2.21 -2.30 0.68", "O 104 (InGa2Zn) 3.08 3.63 -2.71 -2.66 -2.81 0.98", "O 73 (In2Ga2, was InGa2) 3.23 4.86 3.91 3.68 4.03 0.49", "O 124 (InGa3, was InGa2) 3.41 3.22 2.04 1.98 2.10 0.73", "O 96 (Ga2Zn) 3.49 -4.85 -5.07 -4.87 -5.19 0.77", "In 19 (6 O) 3.56 -159 -138 -137 -143 0.74", "In 12 (6 O) 3.77 -150 -175 -173 -187 0.15", "O 154 (InGa2) 3.85 5.12 4.87 4.56 5.07 0.54", "O 78 (In2Zn2) 3.90 2.96 2.72 2.58 2.81 0.55", "In 23 (5 O) 3.93 -164 162 159 171 0.95", "In 3 (6 O) 3.95 124 146 144 156 0.68", "Ga 41 (4 O) 3.98 17.2 15.0 15.2 15.6 0.80", "O 109 (In2Ga) 3.98 5.23 4.60 4.31 4.78 0.50"]}, "run_times": ["r²SCAN ground state, with core levels and field gradients, in VASP, 2 runs (167 to 168 atoms): 1,170 to 1,333 s each on 16 vCPUs (AMD EPYC).", "LAK ground state, with core levels and field gradients, in VASP (167 atoms): 1,500 s on 16 vCPUs (AMD EPYC).", "HSE06 ground state, with core levels and field gradients, in VASP (167 atoms): 2,976 s on 16 vCPUs (Intel Xeon)."]}